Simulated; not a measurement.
{"formula": "Ag3PO4", "space_group": "R3c", "property": "phonon spectrum", "method": {"name": "harmonic phonons by finite displacements in r²SCAN", "program": "The DFT code for the forces and phonopy 4.13 for the interpolation, with our own scripts for the force constants and sums", "known_error": "In our tests of r²SCAN on insulators without moments, the highest optical frequency at Γ, without any longitudinal shift, was typically 1.3% from the measured one (91 crystals) and the entropy at 298 K 1.2% (62), with nine in ten within about 6 and 4%, but one soft polar mode was 30% too low."}, "notes": ["The force constants are from frozen waves at 4 distinct wavevectors, on a superlattice that is at least 12 Å across.", "The LO–TO splitting is from Born charges and ε∞ found by perturbation theory with r²SCAN.", "The optical frequencies at Γ are without the shift of the longitudinal modes.", "The sums over the modes are given whether or not the crystal survives to each temperature, and leave out anharmonicity and thermal expansion.", "An instability between the calculated wavevectors could be missed, as could a weak one to a uniform strain.", "The Debye temperature is that of a Debye spectrum with the same mean frequency, and can lie far from the usual one, which rests on the sound waves.", "The dispersion's lines are in the reciprocal axes of the conventional cell, and run from Γ up to the wave that doubles the primitive cell. A point with * is interpolated, which is least sure for the lowest branches, and can make a real mode imaginary. At ζ = 0 the longitudinal modes have their shift for that direction.", "Wavevectors q are in the reciprocal axes of the conventional cell.", "The remaining notes are on the crystal's structure and ground state.", "r²SCAN puts Cu's and Ag's filled d levels too high, so such a compound's gap is typically 0.8 to 1.5 eV too narrow, and can close."], "caution": "The crystal's structure or ground state is in some doubt; see the notes after the results.", "values": {"has_imaginary_modes": false, "highest_frequency_cm-1": 1030, "optical_frequencies_at_gamma_cm-1": [28, 28, 32, 40, 51, 51, 67, 67, 75, 75, 78, 78, 84, 85, 94, 113, 118, 118, 187, 187, 191, 239, 239, 250, 256, 256, 296, 402, 402, 449, 449, 515, 519, 551, 551, 553, 553, 884, 888, 933, 948, 975, 975, 1001, 1001], "highest_longitudinal_frequency_at_gamma_cm-1": 1030, "frequencies_at_zone_boundary_cm-1": {"q = (1/2, 0, 1/2)": [24, 24, 33, 33, 40, 40, 47, 47, 62, 62, 73, 73, 80, 80, 83, 83, 108, 108, 157, 157, 163, 163, 190, 190, 210, 210, 244, 244, 275, 275, 426, 426, 433, 433, 519, 519, 550, 550, 561, 561, 891, 891, 942, 942, 987, 987, 1010, 1010], "q = (0, 1/2, 1)": [27, 32, 37, 42, 46, 52, 53, 59, 60, 62, 64, 71, 72, 82, 94, 96, 109, 110, 116, 120, 144, 184, 194, 197, 208, 231, 233, 236, 273, 279, 421, 431, 433, 435, 517, 523, 548, 551, 551, 564, 886, 895, 930, 950, 979, 986, 1003, 1020], "q = (0, 0, 3/2)": [47, 47, 50, 50, 50, 50, 63, 63, 63, 63, 65, 65, 86, 86, 86, 86, 121, 121, 163, 163, 164, 164, 164, 164, 223, 223, 223, 223, 265, 265, 432, 432, 432, 432, 521, 521, 552, 552, 552, 552, 893, 893, 937, 937, 996, 996, 996, 996]}, "dispersion_cm-1": {"(ζ, 0, 0)": {"ζ = 0": [0, 0, 0, 28, 32, 36, 39, 51, 52, 67, 72, 75, 75, 78, 80, 84, 85, 94, 113, 118, 118, 187, 191, 200, 239, 250, 251, 256, 267, 296, 402, 402, 449, 449, 515, 519, 551, 553, 553, 571, 884, 888, 933, 948, 975, 1000, 1001, 1030], "ζ = 3/4*": [35, 36, 42, 43, 48, 53, 54, 56, 61, 62, 68, 70, 71, 76, 84, 92, 108, 109, 132, 150, 155, 181, 192, 193, 198, 218, 241, 243, 262, 280, 424, 430, 432, 434, 517, 526, 550, 550, 553, 561, 886, 895, 931, 954, 987, 992, 992, 1015], "ζ = 3/2": [27, 32, 37, 42, 46, 52, 53, 59, 60, 62, 64, 71, 72, 82, 94, 96, 109, 110, 116, 120, 144, 184, 194, 197, 208, 231, 233, 236, 273, 279, 421, 431, 433, 435, 517, 523, 548, 551, 551, 564, 886, 895, 930, 950, 979, 986, 1003, 1020]}, "(ζ, ζ, 0)": {"ζ = 0": [0, 0, 0, 28, 32, 36, 39, 51, 52, 67, 72, 75, 75, 78, 80, 84, 85, 94, 113, 118, 118, 187, 191, 200, 239, 250, 251, 256, 267, 296, 402, 402, 449, 449, 515, 519, 551, 553, 553, 571, 884, 888, 933, 948, 975, 1000, 1001, 1030], "ζ = 1/3*": [22, 35, 37, 39, 46, 47, 53, 55, 57, 64, 66, 69, 70, 78, 88, 93, 100, 105, 129, 133, 164, 185, 187, 192, 203, 233, 239, 242, 272, 280, 420, 425, 435, 437, 517, 522, 549, 550, 554, 566, 886, 893, 931, 949, 982, 987, 1001, 1023], "ζ = 1/2": [27, 32, 37, 42, 46, 52, 53, 59, 60, 62, 64, 71, 72, 82, 94, 96, 109, 110, 116, 120, 144, 184, 194, 197, 208, 231, 233, 236, 273, 279, 421, 431, 433, 435, 517, 523, 548, 551, 551, 564, 886, 895, 930, 950, 979, 986, 1003, 1020]}, "(0, 0, ζ)": {"ζ = 0": [0, 0, 0, 28, 28, 39, 40, 51, 51, 67, 67, 75, 75, 78, 78, 85, 89, 94, 118, 118, 158, 187, 187, 191, 239, 239, 256, 256, 267, 296, 402, 402, 449, 449, 519, 533, 551, 551, 553, 553, 888, 897, 948, 975, 975, 977, 1001, 1001], "ζ = 3/4*": [29, 29, 40, 40, 43, 50, 50, 52, 67, 70, 70, 71, 73, 73, 88, 88, 89, 102, 149, 149, 155, 184, 186, 186, 208, 208, 250, 250, 253, 288, 421, 421, 437, 437, 517, 531, 550, 550, 555, 555, 886, 896, 934, 968, 981, 981, 1004, 1004], "ζ = 3/2": [47, 47, 50, 50, 50, 50, 63, 63, 63, 63, 65, 65, 86, 86, 86, 86, 121, 121, 163, 163, 164, 164, 164, 164, 223, 223, 223, 223, 265, 265, 432, 432, 432, 432, 521, 521, 552, 552, 552, 552, 893, 893, 937, 937, 996, 996, 996, 996]}}, "density_of_states": {"bin_width_cm-1": 100, "percent_of_modes": [35, 16, 12, 0, 8, 12, 0, 0, 4, 9, 4]}, "mean_frequency_cm-1": 338, "mean_frequency_by_element_cm-1": {"Ag": 82, "P": 598, "O": 465}, "debye_temperature_of_the_mean_frequency_K": 648, "widest_gap_cm-1": 313, "branch_groups": [{"branches": 30, "range_cm-1": [0, 296], "kinetic_energy_percent": {"Ag": 60, "O": 33}}, {"branches": 4, "range_cm-1": [402, 449], "kinetic_energy_percent": {"O": 98}}, {"branches": 2, "range_cm-1": [515, 533], "kinetic_energy_percent": {"O": 73, "P": 26}}, {"branches": 4, "range_cm-1": [548, 571], "kinetic_energy_percent": {"O": 80, "P": 19}}, {"branches": 2, "range_cm-1": [884, 897], "kinetic_energy_percent": {"O": 88, "P": 12}}, {"branches": 6, "range_cm-1": [930, 1030], "kinetic_energy_percent": {"O": 61, "P": 39}}], "zero_point_energy_meV_per_atom": 62.8, "vibrational_free_energy_meV_per_atom": {"50 K": 62, "100 K": 57, "200 K": 38, "298 K": 11, "600 K": -109, "1000 K": -321}, "vibrational_entropy_J_per_K_mol_atoms": {"50 K": 6.0, "100 K": 13.0, "200 K": 22.9, "298 K": 30.1, "600 K": 44.9, "1000 K": 56.9}, "isochoric_heat_capacity_J_per_K_mol_atoms": {"50 K": 7.9, "100 K": 12.1, "200 K": 16.6, "298 K": 19.2, "600 K": 22.8, "1000 K": 24.1}, "isochoric_specific_heat_at_298_K_J_per_g_K": 0.367, "mean_on_site_force_constant_N_per_m": {"Ag": 67, "P": 885, "O": 289}, "rms_displacement_along_one_axis_at_298_K_Å": {"Ag": 0.165, "P": 0.116, "O": 0.148}, "rms_displacement_along_one_axis_at_0_K_Å": {"Ag": 0.052, "P": 0.046, "O": 0.066}, "rms_displacement_by_axis_at_298_K_Å": {"Ag": {"c": 0.169, "perpendicular to c": 0.163}, "P": {"c": 0.121, "perpendicular to c": 0.114}, "O": {"c": 0.157, "perpendicular to c": 0.143}}}, "measured": ["Measured on Ag3PO4 (P-43n): heat capacity 37.5 cal/(mol K) (293 to 325 K, mean over temperature range).", "Measured on Ag3PO4 (cubic, P-43n): standard entropy 258 J/(mol K), or 32.2 J/(K·mol of atoms) (298 K).", "Measured on Ag3PO4 (cubic, P-43n): standard entropy 258 J/(mol K) (298 K)."], "structure": {"cell": {"a": 8.51, "c": 10.457}, "sites": [["Ag", "18b", 0.0337, 0.2652, 0], ["P", "6a", 0, 0, 0.2318], ["O", "6a", 0, 0, 0.0815], ["O", "18b", 0.087, 0.1984, 0.2785]], "relaxed_in": "r²SCAN", "starting_structure": "a calculated one from the Alexandria database"}, "ground_state": {"method": "r²SCAN", "program": "dft", "energy_above_hull_meV_per_atom": 10, "magnetic_order": "none"}, "notes_on_the_results": {"notes": ["The zone's boundary is listed only where a wave doubles the cell. The softest mode there has 95% of its kinetic energy on Ag. Ag moves furthest.", "The remaining notes are on the crystal's structure and ground state.", "The crystal lies 10 meV per atom above another structure of this formula, one built by analogy with a form of Ag₃VO₄, in space group C2/c."]}, "run_times": {"this_property": ["r²SCAN single point (16 atoms, 256 k-points): 29 s on 4 vCPUs (AMD EPYC).", "r²SCAN single point, 72 runs: from 19 s (16 atoms, 256 k-points) to 66 s (32 atoms, 128 k-points) on 16 vCPUs (AMD EPYC), summing to 55 min.", "r²SCAN DFPT permittivity and Born charges with their ground state (16 atoms, 108 k-points, further k-points of its own for the field's response): 48 s on 16 vCPUs (AMD EPYC).", "phonopy, phonon spectrum and thermal properties from given force constants (16 atoms): 2 s on 4 vCPUs (AMD EPYC).", "phonopy, phonon density of states from given force constants (16 atoms): 1 s on 4 vCPUs (AMD EPYC).", "phonopy, phonon dispersion from given force constants (16 atoms): 1 s on 4 vCPUs (AMD EPYC).", "Together these used 15 vCPU-hours."]}}